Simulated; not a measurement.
{"title": "On α-AlF₃(11-20), one Al atom takes 3 NMe₂ in exchange for the surface's halide", "sort": "ligand exchange", "process": "A model of a step in thermal atomic layer etching. Materials and reagents are varied systematically, so this pair needn't be a known or workable etch.", "surface": "α-AlF₃(11-20). The reacting atom is one of the top Al atoms, chosen for its low coordination. It starts with 5 F as neighbours, of which 1 F is terminal.", "notation": "Each energy is that of its equation's right side less the left, so it's negative where energy is released. What isn't in square brackets is a gas. NMe₂ is dimethylamide.", "series": [{"series": "On fluorides and fluorinated surfaces, a metal atom takes 3 NMe₂ in exchange for the surface's halide", "what_changes": "the surface", "here": "α-AlF₃(11-20)"}, {"series": "On surfaces of AlF₃, a metal atom takes 3 NMe₂ in exchange for the surface's halide", "what_changes": "the face or the site", "here": "α-AlF₃(11-20)"}, {"series": "On α-AlF₃(11-20), one Al atom takes 3 of an anionic ligand in exchange for the surface's halide", "what_changes": "the ligand", "here": "NMe₂"}, {"series": "On α-AlF₃(11-20), one Al atom takes one NMe₂ after another", "what_changes": "their number", "here": 3}, {"series": "On fluorides and fluorinated surfaces, a metal atom takes as many NMe₂ as its valence", "what_changes": "the surface", "here": "α-AlF₃(11-20)"}], "method": {"slab": "The slab was cut from the crystal, at r²SCAN+rVV10's lattice, as a stoichiometric and nonpolar one whose ending the learned potential PET-MAD chose. Both its sides were relaxed in r²SCAN+rVV10 before its lowest atoms were held. For this record DFT relaxed all but the 20 held atoms of the slab's 128 (Al₃₂F₉₆), in a periodic cell of 11.85 by 12.49 Å at 69° (1.39 nm²) that is 30 Å high.", "dft": "Plane-wave PAW DFT in our DFT code, with a cutoff of 570 eV (around which the plane waves fade out), the Γ point alone, Gaussian smearing of 0.02 eV and a dipole correction. Each gas is one molecule in a box, at the same cutoff. Structures were converged on r²SCAN+rVV10's own forces, to 0.03 eV/Å unless a doubt says otherwise, by our optimiser, in which a learned potential only chooses the next point. Each energy is then a single point with a search for lower electronic states, magnetic ones included. The values in HSE06-D3(BJ), rev-vdW-DF2, RPBE and ωB97M-V are such single points on r²SCAN+rVV10's structures, and not those methods' own minima or saddles. RPBE has no dispersion term, so can put a state that dispersion binds, as it does a large adsorbed molecule, far too high.", "search": "Each changed surface was searched with the potential PET-MAD-S 1.6, learned from r²SCAN without spin, with D3(BJ) added, in 432 to 480 relaxations from random starts, short hot dynamics, ligands placed anew and hops of anions. Only forms in which every ligand is whole and bonded to the reacting atom, and no other metal atom has moved by over 1.6 Å, were counted. Those counts include a deeper search, from new starts and with more moves of anions, for the surface with 2 NMe₂ on its Al atom and 2 F fewer, the surface with 3 NMe₂ on its Al atom and 3 F fewer and the surface without its Al atom and 3 F. The vacancy was also searched without the limit on moves. Molecules' shapes and spins were searched with the learned potential OrbMol-v2. DFT relaxed the lowest one or few of each, and its own lowest is given. A lower form may exist.", "crystal": "The bulk crystal is AlF₃ in the space group R-3c, relaxed in r²SCAN+rVV10, with a 5×5×5 mesh of k-points."}, "known_errors": ["This sort missed our check against the temperatures at which chlorosilanes and TiCl₄ begin to etch fluoride powders, which tests only an order. Over 17 cases, the energy of an atom's whole removal from one flat face in r²SCAN+rVV10 put 28 of 38 like pairs (74%) in the measured order, where the mark was 75% and chance gives 50%. Those cases rest on seven slabs, and no other ligand or sort of surface was tested.", "A search with twice the effort and another seed led DFT to a form of one of the changed surfaces over 0.1 eV lower in 11 of 46 repeated cases (by up to 1.33 eV). Those repeats were made without any deeper search. On halides, slabs with 1.5 to 2.1 times the atoms changed 12 cases' energies by 0.076 eV on average (2.1% of their mean size), and by at most 0.22. VASP, on the same structures and where it found the same total moments, changed 26 cases' energies by 0.035 eV on average (1.3% of their mean size), and by at most 0.18. A finer k-mesh changed 24 cases' energies by 0.007 eV on average (0.2% of their mean size), and by at most 0.08.", "With two or more ligands on the atom, one search alone can miss a far lower form. ", "Molecules and crystals passed our check of the changes between like cases, against measured or tabulated enthalpies, which include the vibrations that these energies lack. r²SCAN+rVV10's mean errors, with their shares of the enthalpies' mean size, were 0.17 eV (5%) for 19 sublimations of halides, 0.10 eV (9%) for 13 gaseous dimers and adducts, 0.31 eV (33%) for 9 gas reactions that each exchange two to four F for Cl (half of it from InF₃ alone) and 0.33 eV (35%) for 4 reactions that form gaseous acetylacetonates. In the first two groups its values mostly lie above the enthalpies. On r²SCAN+rVV10's structures the four shares were 4, 8, 50 and 52% in HSE06-D3(BJ); 11, 10, 39 and 46% in rev-vdW-DF2; 43, 42, 41 and 53% in RPBE; 4, 5, 35 and 24% in ωB97M-V.", "Energies are electronic ones, extrapolated to no smearing, with no zero-point, thermal or entropy terms and no spin–orbit coupling. They hold for this slab and coverage, and the slab's size wasn't varied for this case.", "These are differences between minima. No barrier was calculated, nor any decomposition of the ligands, and each gas is the one written molecule, though some would condense or form larger ones."], "values": [{"quantity": "energy to take up the last ligand from its acid", "definition": "[the surface with 2 NMe₂ on its Al atom and 2 F fewer] + HNMe₂ → [the surface with 3 NMe₂ on its Al atom and 3 F fewer] + HF", "eV": {"r²SCAN+rVV10": 2.29, "HSE06-D3(BJ)": 2.1, "rev-vdW-DF2": 2.13, "RPBE": 2.42, "ωB97M-V": 2.19}, "agreement": "The 4 methods with dispersion agree on the sign, and span 0.19 eV, or 8% of r²SCAN+rVV10's value. RPBE, without dispersion, has the same sign as r²SCAN+rVV10."}, {"quantity": "energy for the atom to leave with its ligands", "definition": "[the surface with 3 NMe₂ on its Al atom and 3 F fewer] → [the surface without its Al atom and 3 F] + Al(NMe₂)₃", "eV": {"r²SCAN+rVV10": 3.5, "HSE06-D3(BJ)": 3.17, "rev-vdW-DF2": 2.84, "RPBE": 0.34, "ωB97M-V": 3.46}, "agreement": "The 4 methods with dispersion agree on the sign, and span 0.66 eV, or 19% of r²SCAN+rVV10's value. RPBE, without dispersion, has the same sign as r²SCAN+rVV10."}, {"quantity": "energy for the atom to leave as its plain halide", "definition": "[the starting surface] → [the surface without its Al atom and 3 F] + AlF₃", "eV": {"r²SCAN+rVV10": 4.28, "HSE06-D3(BJ)": 3.91, "rev-vdW-DF2": 3.52, "RPBE": 2.24, "ωB97M-V": 4.06}, "agreement": "The 4 methods with dispersion agree on the sign, and span 0.76 eV, or 18% of r²SCAN+rVV10's value. RPBE, without dispersion, has the same sign as r²SCAN+rVV10."}, {"quantity": "energy of the whole removal from this site", "definition": "[the starting surface] + 3 HNMe₂ → [the surface without its Al atom and 3 F] + Al(NMe₂)₃ + 3 HF", "eV": {"r²SCAN+rVV10": 7.46, "HSE06-D3(BJ)": 6.89, "rev-vdW-DF2": 6.54, "RPBE": 5.63, "ωB97M-V": 7.14}, "agreement": "The 4 methods with dispersion agree on the sign, and span 0.92 eV, or 12% of r²SCAN+rVV10's value. RPBE, without dispersion, has the same sign as r²SCAN+rVV10."}, {"quantity": "energy of the vacancy's healing", "definition": "[the surface without its Al atom and 3 F] → [the surface without its Al atom and 3 F, with its other metal atoms free to change sites]", "eV": {"HSE06-D3(BJ)": -0.85, "rev-vdW-DF2": -0.84, "RPBE": -0.67, "ωB97M-V": -0.92}}, {"quantity": "energy of the whole removal from the bulk crystal", "definition": "[one Al atom's share of the bulk crystal] + 3 HNMe₂ → Al(NMe₂)₃ + 3 HF", "eV": {"r²SCAN+rVV10": 6.61, "HSE06-D3(BJ)": 6.12, "rev-vdW-DF2": 5.85, "RPBE": 5.2, "ωB97M-V": 6.34}, "agreement": "The 4 methods with dispersion agree on the sign, and span 0.76 eV, or 11% of r²SCAN+rVV10's value. RPBE, without dispersion, has the same sign as r²SCAN+rVV10."}, {"quantity": "dimerisation energy of the product", "definition": "2 Al(NMe₂)₃ → (Al(NMe₂)₃)₂", "eV": {"r²SCAN+rVV10": -2.11, "HSE06-D3(BJ)": -2.09, "rev-vdW-DF2": -1.89, "RPBE": -0.83, "ωB97M-V": -2.14}, "agreement": "The 4 methods with dispersion agree on the sign, and span 0.25 eV, or 12% of r²SCAN+rVV10's value. RPBE, without dispersion, has the same sign as r²SCAN+rVV10."}, {"quantity": "energy to take up the last ligand from another reagent", "definition": "[the surface with 2 NMe₂ on its Al atom and 2 F fewer] + Ga(NMe₂)₃ → [the surface with 3 NMe₂ on its Al atom and 3 F fewer] + GaF(NMe₂)₂", "eV": {"r²SCAN+rVV10": 1.56, "HSE06-D3(BJ)": 1.41, "rev-vdW-DF2": 1.44, "RPBE": 1.5, "ωB97M-V": 1.49}, "agreement": "The 4 methods with dispersion agree on the sign, and span 0.15 eV, or 10% of r²SCAN+rVV10's value. RPBE, without dispersion, has the same sign as r²SCAN+rVV10."}, {"quantity": "energy of the whole removal from this site by that reagent", "definition": "[the starting surface] + 3 Ga(NMe₂)₃ → [the surface without its Al atom and 3 F] + Al(NMe₂)₃ + 3 GaF(NMe₂)₂", "eV": {"r²SCAN+rVV10": 5.25, "HSE06-D3(BJ)": 4.84, "rev-vdW-DF2": 4.47, "RPBE": 2.89, "ωB97M-V": 5.04}, "agreement": "The 4 methods with dispersion agree on the sign, and span 0.78 eV, or 15% of r²SCAN+rVV10's value. RPBE, without dispersion, has the same sign as r²SCAN+rVV10."}], "notes": ["In the search for the surface with 2 NMe₂ on its Al atom and 2 F fewer, the learned potential met a form 0.18 eV below its own lowest, in which a ligand was no longer bonded to the reacting atom, and which DFT didn't calculate. That form was passed over, so the state may be metastable.", "In the search for the surface with 3 NMe₂ on its Al atom and 3 F fewer, the learned potential met a form 1.14 eV below its own lowest, in which a ligand was no longer bonded to the reacting atom, and which DFT didn't calculate. That form was passed over, so the state may be metastable.", "The energies of leaving and removal are to the vacancy at the atom's own site. Adding the energy of healing gives them once its neighbours have moved."], "states": {"about": "All of these are r²SCAN+rVV10's, unless a key names another method. An atom's number is its place in the cell, and a bonded neighbour is any atom within about 1.3 times the sum of the covalent radii. A slab's gap and edges are those of the whole thin slab at its k-points, surface states and underside included, so they aren't the material's own. Where a molecule has no bound empty level, its LUMO is a state of its box. The dipole is the whole cell's, and is positive where its positive end is on top. Numbers differ from state to state. Positions are those of the reacting atom, its ligands and their bonded neighbours, or of the atoms around a vacancy, with the vacuum along +z.", "each": [{"state": "the starting surface", "formula": "Al₃₂F₉₆", "bonded_neighbours_Å": {"Al32": "F117 1.64, F90 1.76, F87 1.79, F86 1.81, F102 1.83"}, "bonds_that_tie_it_to_the_surface_Å": {"Al32": [1.76, 1.79, 1.81, 1.83]}, "bader_charges_e": {"Al32": 2.65}, "gap_eV": {"r²SCAN+rVV10": 7.12, "HSE06-D3(BJ)": 8.54}, "band_edges_from_the_vacuum_eV": {"r²SCAN+rVV10": {"highest_filled": -10.54, "lowest_empty": -3.43}, "HSE06-D3(BJ)": {"highest_filled": -11.74, "lowest_empty": -3.2}}, "dipole_e_Å": 0.0, "positions_Å": "Al32 2.21 5.83 14.37; F86 1.20 7.26 14.83; F87 0.74 5.15 13.60; F90 2.78 6.72 12.96; F102 3.07 4.34 13.75; F117 3.17 5.92 15.69"}, {"state": "the surface with 2 NMe₂ on its Al atom and 2 F fewer", "formula": "Al₃₂C₄H₁₂N₂F₉₄", "other_starts_relaxed_by_dft_lie_higher_by_eV": [0.04, 0.39, 0.51], "bonded_neighbours_Å": {"Al32": "F115 1.71, F90 1.87, F102 1.89, F87 1.90, N136 2.04, N127 2.18"}, "bonds_that_tie_it_to_the_surface_Å": {"Al32": [1.87, 1.89, 1.9]}, "ligands'_bonds_to_metal_atoms_Å": ["NMe₂: N127–Al24 1.91, N127–Al32 2.18", "NMe₂: N136–Al30 2.01, N136–Al32 2.04"], "rise_from_its_starting_place_Å": 0.04, "bader_charges_e": {"Al32": 2.6, "N127": -1.5, "N136": -1.47, "sum over the ligands": -1.54}, "gap_eV": {"r²SCAN+rVV10": 5.32, "HSE06-D3(BJ)": 6.3}, "dipole_e_Å": 0.97}, {"state": "the surface with 3 NMe₂ on its Al atom and 3 F fewer", "formula": "Al₃₂C₆H₁₈N₃F₉₃", "other_starts_relaxed_by_dft_lie_higher_by_eV": [0.16, 0.26, 0.36, 0.59], "bonded_neighbours_Å": {"Al32": "N135 1.80, N144 2.00, N126 2.11, F86 1.88, F117 1.94"}, "bonds_that_tie_it_to_the_surface_Å": {"Al32": [1.88, 1.94]}, "ligands'_bonds_to_metal_atoms_Å": ["NMe₂: N126–Al24 1.90, N126–Al32 2.11", "NMe₂: N135–Al32 1.80", "NMe₂: N144–Al29 2.07, N144–Al32 2.00"], "rise_from_its_starting_place_Å": 0.93, "bader_charges_e": {"Al32": 2.54, "N126": -1.51, "N135": -1.47, "N144": -1.48, "sum over the ligands": -2.36}, "gap_eV": {"r²SCAN+rVV10": 3.04, "HSE06-D3(BJ)": 4.0}, "band_edges_from_the_vacuum_eV": {"r²SCAN+rVV10": {"highest_filled": -4.97, "lowest_empty": -1.92}, "HSE06-D3(BJ)": {"highest_filled": -5.64, "lowest_empty": -1.64}}, "dipole_e_Å": 1.29, "positions_Å": "Al24 3.88 2.84 14.35; Al29 -1.78 2.99 14.74; Al32 1.54 4.39 15.30; F86 0.75 5.04 13.72; F117 2.99 4.30 14.00; N126 2.75 2.76 15.87; C127 2.27 1.43 16.31; C128 3.69 3.24 16.94; H129 1.40 1.15 15.73; H130 1.98 1.45 17.36; H131 3.04 0.66 16.19; H132 4.42 2.46 17.17; H133 3.14 3.47 17.86; H134 4.21 4.15 16.63; N135 2.21 5.72 16.31; C136 3.23 6.64 15.83; C137 2.02 5.95 17.72; H138 3.39 6.52 14.77; H139 4.19 6.49 16.35; H140 2.94 7.69 16.01; H141 1.37 5.21 18.19; H142 1.58 6.94 17.92; H143 2.98 5.92 18.26; N144 -0.30 3.89 15.87; C145 -0.85 5.23 16.28; C146 -0.25 3.09 17.13; H147 -0.22 5.72 17.02; H148 -1.85 5.11 16.71; H149 -0.90 5.89 15.42; H150 -1.15 3.25 17.72; H151 0.62 3.35 17.74; H152 -0.21 2.02 16.91"}, {"state": "HNMe₂", "formula": "C₂H₇N", "bonded_neighbours_Å": {"H1": "N2 1.01"}, "bader_charges_e": {"H1": 0.34, "N2": -1.03}}, {"state": "HF", "formula": "HF", "bonded_neighbours_Å": {"H1": "F2 0.92"}, "bader_charges_e": {"H1": 0.72, "F2": -0.72}}, {"state": "the surface without its Al atom and 3 F", "formula": "Al₃₁F₉₃", "other_starts_relaxed_by_dft_lie_higher_by_eV": [0.06, 0.1, 0.26, 0.53], "bonded_neighbours_Å": {"F113": "Al21 1.68", "F85": "Al16 1.67", "Al21": "F113 1.68, F88 1.82, F90 1.83, F87 1.83, F101 1.85, F89 1.87", "Al30": "F112 1.61, F73 1.71, F83 1.71, F108 1.75", "Al24": "F116 1.61, F106 1.71, F98 1.71, F104 1.71"}, "gap_eV": {"r²SCAN+rVV10": 6.67, "HSE06-D3(BJ)": 8.06}, "dipole_e_Å": 0.44, "positions_Å": "Al21 15.94 7.26 12.10; Al24 15.96 2.72 14.42; Al30 12.26 8.63 14.19; F85 12.39 5.20 13.55; F113 14.55 6.82 12.94"}, {"state": "Al(NMe₂)₃", "formula": "AlC₆H₁₈N₃", "bonded_neighbours_Å": {"Al1": "N11 1.78, N2 1.78, N20 1.78"}, "bader_charges_e": {"Al1": 2.46, "N2": -1.51, "N11": -1.51, "N20": -1.51}, "homo_lumo_gap_eV": {"r²SCAN+rVV10": 4.44, "HSE06-D3(BJ)": 4.93}, "positions_Å": "Al1 9.42 9.29 8.79; N2 8.18 8.22 9.48; C3 6.86 8.66 9.86; C4 8.38 6.81 9.74; H5 6.66 8.48 10.93; H6 6.08 8.13 9.30; H7 6.73 9.73 9.68; H8 7.65 6.20 9.20; H9 8.27 6.58 10.81; H10 9.38 6.50 9.43; N11 8.94 10.73 7.86; C12 9.74 11.92 7.73; C13 7.69 10.84 7.14; H14 10.67 11.83 8.30; H15 9.21 12.81 8.11; H16 10.01 12.13 6.69; H17 7.10 9.93 7.23; H18 7.07 11.67 7.52; H19 7.86 11.03 6.07; N20 11.15 8.92 9.02; C21 12.19 9.33 8.11; C22 11.67 8.19 10.15; H23 12.75 8.46 7.72; H24 12.93 9.99 8.59; H25 11.77 9.86 7.25; H26 12.40 8.78 10.71; H27 12.18 7.26 9.83; H28 10.87 7.91 10.84"}, {"state": "AlF₃", "formula": "AlF₃", "bonded_neighbours_Å": {"Al1": "F4 1.63, F3 1.63, F2 1.63"}, "bader_charges_e": {"Al1": 2.6, "F4": -0.87}}, {"state": "the surface without its Al atom and 3 F, with its other metal atoms free to change sites", "formula": "Al₃₁F₉₃", "other_starts_relaxed_by_dft_lie_higher_by_eV": [0.0, 0.1], "bonded_neighbours_Å": {"F88": "Al30 1.76, Al21 1.79", "F85": "Al16 1.80, Al30 1.84", "Al30": "F113 1.63, F88 1.76, F73 1.78, F85 1.84, F83 1.87", "F100": "Al24 1.64", "Al27": "F111 1.62, F108 1.68, F109 1.72, F107 1.72"}, "gap_eV": {"r²SCAN+rVV10": 6.77, "HSE06-D3(BJ)": 8.18}, "dipole_e_Å": 0.13}, {"state": "(Al(NMe₂)₃)₂", "formula": "Al₂C₁₂H₃₆N₆", "other_starts_relaxed_by_dft_lie_higher_by_eV": [0.15], "bonded_neighbours_Å": {"Al1": "N11 1.80, N20 1.80, N48 1.96, N2 1.96", "Al29": "N30 1.81, N39 1.81, N2 1.97, N48 1.98"}, "bader_charges_e": {"Al1": 2.5, "Al29": 2.5, "N48": -1.54}}, {"state": "Ga(NMe₂)₃", "formula": "GaC₆H₁₈N₃", "bonded_neighbours_Å": {"Ga1": "N11 1.81, N20 1.81, N2 1.81"}, "bader_charges_e": {"Ga1": 1.65, "N20": -1.27}}, {"state": "GaF(NMe₂)₂", "formula": "GaC₄H₁₂N₂F", "bonded_neighbours_Å": {"Ga1": "F2 1.76, N3 1.79, N12 1.79"}, "bader_charges_e": {"Ga1": 1.75, "F2": -0.75, "N12": -1.28}}]}, "run_times": ["r²SCAN+rVV10 relaxation in our DFT code, with the learned potential PET-MAD choosing the steps, 18 runs (124 to 152 atoms): 43 to 382 s each on 16 vCPUs (AMD EPYC, Intel Xeon).", "r²SCAN+rVV10 single point in our DFT code, with a search for lower electronic states, 18 runs (124 to 152 atoms): 50 to 168 s each on 16 vCPUs (AMD EPYC, AMD EPYC 9755, Intel Xeon, Intel Xeon 6975P-C).", "search for low forms with the learned potential PET-MAD and D3(BJ), 9 runs (124 to 152 atoms): 1,479 to 3,736 s each on 16 vCPUs (AMD EPYC, Intel Xeon).", "search for low forms with the learned potential PET-MAD and D3(BJ) (128 atoms): 2,065 s on 32 vCPUs (Intel Xeon).", "rev-vdW-DF2 single point in our DFT code, with a search for lower electronic states, 5 runs (124 to 152 atoms): 34 to 158 s each on 16 vCPUs (AMD EPYC, Intel Xeon, Intel Xeon Platinum 8259CL, Intel Xeon Platinum 8488C).", "RPBE single point in our DFT code, with a search for lower electronic states, 5 runs (124 to 152 atoms): 24 to 78 s each on 16 vCPUs (AMD EPYC, Intel Xeon, Intel Xeon 6975P-C).", "HSE06-D3(BJ) single point in our DFT code, with a search for lower electronic states, 3 runs (124 to 128 atoms): 11 s each on one H200.", "ωB97M-V single point in our DFT code, with a search for lower electronic states, 3 runs (124 to 128 atoms): 23 to 42 s each on one H200.", "HSE06-D3(BJ) single point in our DFT code, with a search for lower electronic states, 2 runs (144 to 152 atoms): 15 to 16 s each on one H100.", "ωB97M-V single point in our DFT code, with a search for lower electronic states, 2 runs (144 to 152 atoms): 30 to 31 s each on one H100.", "search for a molecule's low forms with the learned potential OrbMol-v2, 7 runs (2 to 55 atoms): 16 to 375 s each on 8 vCPUs (AMD EPYC, Intel Xeon).", "r²SCAN+rVV10 relaxation of a molecule in our DFT code, with the learned potential OrbMol-v2 choosing the steps, 8 runs (2 to 56 atoms): 12 to 171 s each on 16 vCPUs (AMD EPYC, Intel Xeon).", "r²SCAN+rVV10 single point of a molecule in our DFT code, with a search for lower electronic states, 3 runs (2 to 10 atoms): 29 to 39 s each on 8 vCPUs (AMD EPYC).", "rev-vdW-DF2 single point of a molecule in our DFT code, with a search for lower electronic states, 3 runs (2 to 10 atoms): 18 to 26 s each on 8 vCPUs (AMD EPYC).", "RPBE single point of a molecule in our DFT code, with a search for lower electronic states, 3 runs (2 to 10 atoms): 9 to 13 s each on 8 vCPUs (AMD EPYC).", "HSE06-D3(BJ) single point of a molecule in our DFT code, with a search for lower electronic states, 3 runs (2 to 10 atoms): 19 to 29 s each on 8 vCPUs (AMD EPYC).", "ωB97M-V single point of a molecule in our DFT code, with a search for lower electronic states, 3 runs (2 to 10 atoms): 63 to 83 s each on 8 vCPUs (AMD EPYC).", "r²SCAN+rVV10 single point of a molecule in our DFT code, with a search for lower electronic states, 5 runs (20 to 56 atoms): 36 to 66 s each on 16 vCPUs (AMD EPYC).", "rev-vdW-DF2 single point of a molecule in our DFT code, with a search for lower electronic states, 4 runs (20 to 56 atoms): 24 to 46 s each on 16 vCPUs (AMD EPYC).", "RPBE single point of a molecule in our DFT code, with a search for lower electronic states, 4 runs (20 to 56 atoms): 14 to 21 s each on 16 vCPUs (AMD EPYC).", "HSE06-D3(BJ) single point of a molecule in our DFT code, with a search for lower electronic states, 3 runs (20 to 28 atoms): 13 to 15 s each on one H200.", "ωB97M-V single point of a molecule in our DFT code, with a search for lower electronic states, 3 runs (20 to 28 atoms): 16 to 29 s each on one H200.", "HSE06-D3(BJ) single point of a molecule in our DFT code, with a search for lower electronic states (56 atoms): 274 s on 16 vCPUs (AMD EPYC).", "a run of our DFT code that needed more memory (56 atoms): 200 s on 16 vCPUs (Intel Xeon).", "ωB97M-V single point of a molecule in our DFT code, with a search for lower electronic states (56 atoms): 205 s on 32 vCPUs (Intel Xeon).", "r²SCAN+rVV10 single point of the bulk crystal in our DFT code, with a search for lower electronic states (8 atoms): 4 s on 16 vCPUs (AMD EPYC).", "rev-vdW-DF2 single point of the bulk crystal in our DFT code, with a search for lower electronic states (8 atoms): 4 s on 16 vCPUs (AMD EPYC).", "RPBE single point of the bulk crystal in our DFT code, with a search for lower electronic states (8 atoms): 3 s on 16 vCPUs (AMD EPYC).", "HSE06-D3(BJ) single point of the bulk crystal in our DFT code, with a search for lower electronic states (8 atoms): 42 s on 16 vCPUs (AMD EPYC).", "ωB97M-V single point of the bulk crystal in our DFT code, with a search for lower electronic states (8 atoms): 23 s on one H200."]}